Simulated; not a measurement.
{"formula": "CoFeSe4", "space_group": "P2_1/c", "property": "plasma frequency and Fermi velocity", "method": {"name": "r²SCAN", "program": "The DFT code and BoltzTraP2 26.3.1", "known_error": "In our tests on 28 metals, its plasma frequencies missed the measured ones by 13% in the median and were mostly too high, most of all in the magnets Fe and FeSn, at 1.7 and 2.6 times the measured."}, "notes": ["BoltzTraP2 interpolated the bands from 2124 irreducible k-points. The sums over the Fermi surface are at 300 K, without spin–orbit coupling. The plasma frequency is Drude's, unscreened. All electrons are taken to have one mean free path λ, which isn't calculated. Correlations that make electrons heavier are left out.", "These are the figures of the magnetic order that is given, and can change much with that order.", "The remaining notes are on the crystal's structure and ground state.", "Without a U, r²SCAN can turn an insulating sulfide or selenide with moments into a metal, as r²SCAN did GaV₄S₈ in our tests, though most such metals had no gap in HSE06 either.", "r²SCAN can give a metal moments that are too large, or that the real one lacks, and can choose the wrong order."], "caution": "Some of these results are doubtful; see the notes after them.", "values": {"plasma_frequency_eV": 1.32, "rms_fermi_velocity_1e5_m_per_s": 1.97, "resistivity_times_mean_free_path_1e-16_ohm_m2": 61.2, "lowest_plasma_frequency_eV": 0.97, "highest_plasma_frequency_eV": 1.52, "resistivity_times_mean_free_path_along_best_axis_1e-16_ohm_m2": 47.9, "resistivity_times_mean_free_path_along_worst_axis_1e-16_ohm_m2": 108, "spin_polarisation_of_current_percent": 92}, "structure": {"cell": {"a": 5.818, "b": 5.845, "c": 5.837, "beta": 90.02}, "sites": [["Co", "2a", 0, 0, 0], ["Fe", "2d", 0.5, 0, 0.5], ["Se", "4e", 0.1251, 0.118, 0.3835], ["Se", "4e", 0.3831, 0.624, 0.376]], "relaxed_in": "r²SCAN", "starting_structure": "a calculated one from the Alexandria database"}, "ground_state": {"method": "r²SCAN", "program": "dft", "energy_above_hull_meV_per_atom": 44, "magnetic_order": "ferromagnetic"}, "notes_on_the_results": {"notes": ["The plasma frequency is 1.52 eV along b, 1.40 at 10° from the normal to the ab plane and 0.97 at 10° from a, with a root mean square of 1.32.", "The resistivity times λ is 47.9 × 10⁻¹⁶ Ω m² along b, 52.9 at 8° from the normal to the ab plane and 108 at 8° from a, with a harmonic mean of 61.2.", "The mean plasma frequency is 1.29 eV for the majority spin and 0.26 eV for the minority spin, which add in squares. In these sums the two spins have 0.28 and 0.01 states per eV and atom, with root-mean-square velocities of 1.95 and 2.78 × 10⁵ m/s. With one relaxation time, the current's spin polarisation is 92%, in favour of the majority spin.", "In this method it has few carriers, whose number rests on a slight overlap of the bands, so these figures are only rough."]}, "run_times": {"this_property": ["r²SCAN single point with band energies, 10 runs (12 atoms, 560 k-points, spin-polarised): from 70 s (bands at 366 k-points) to 2.0 min (bands at 708 k-points) on 16 vCPUs (Intel Xeon), summing to 15 min.", "BoltzTraP2, band interpolation and Boltzmann transport, 4 runs (12 atoms, 5 bands): from 3 s (109 irreducible k-points) to 19 s (2,124 irreducible k-points) on 4 vCPUs (AMD EPYC), summing to 29 s.", "Together these used 4.0 vCPU-hours."]}}